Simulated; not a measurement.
{"formula": "Ag2CdGeTeSe3", "space_group": "Cm", "property": "self-trapping of a carrier as a small polaron", "of": {"carrier": "electron"}, "method": {"name": "r²SCAN+rVV10 supercell at one k-point, searched from several distortions in PBEsol, with the carrier's self-interaction avoided by taking its energy from an orbital of the distorted, neutral cell and its forces from a run with a twentieth of it, and corrected for the cell's size", "program": "VASP 6.6.1, with our DFT code for the permittivities, and pydefect 0.10.1 for the correction", "known_error": "In 34 cases in oxides and halides, of which only three were free holes, it agreed with measurement on whether a carrier traps itself."}, "notes": ["A starting distortion around a single atom was calculated for Ge and Ag, and for no other element.", "Only a few of the crystal's bonds and sites were distorted, so a trap elsewhere isn't ruled out.", "The values leave out spin–orbit coupling.", "The remaining notes are on the crystal's structure and ground state.", "r²SCAN+rVV10 puts Cu's and Ag's filled d levels too high, so such a compound's gap is typically 0.6 to 1.1 eV too narrow, and can close."], "structure": {"cell": {"a": 8.529, "b": 8.358, "c": 7.38, "beta": 124.12}, "sites": [["Ag", "4b", 0, 0.2287, 0], ["Cd", "2a", 0.4705, 0, 0.4801], ["Ge", "2a", 0.9653, 0, 0.4816], ["Te", "2a", 0.3313, 0, 0.7476], ["Se", "2a", 0.8499, 0, 0.7087], ["Se", "4b", 0.3644, 0.2721, 0.2451]], "relaxed_in": "r²SCAN+rVV10", "starting_structure": "a calculated one from the Open Quantum Materials Database"}, "values": {"trapping_energy_eV": 0.0}, "ground_state": {"method": "r²SCAN+rVV10", "program": "our DFT code", "energy_above_hull_meV_per_atom": 40, "magnetic_order": "none"}, "notes_on_the_results": {"notes": ["The supercell has 48 atoms, and its images lie 11.2 Å apart. In that cell, at one mean-value k-point, away from Γ, VASP relaxed two starting distortions with PBEsol, in which none bound the electron, and then the likeliest of them with r²SCAN+rVV10. In r²SCAN+rVV10, at that k-point, the undistorted cell's lowest empty orbital is 38% on Se, 24% on Ge, 15% on Te, 12% on Cd and 12% on Ag, counting only what lies within spheres about the atoms, which would miss much of it if it is s-like.", "No self-trapped electron was found. Held on and around one Ge (one with 3 Se and 1 Te neighbours), it costs 0.78 eV more than a free electron at the conduction-band bottom, and is on the verge of spreading out. So the trapping energy is given as 0. A large polaron, wider than the cell, isn't ruled out."]}, "run_times": {"this_property": ["Our DFT code, r²SCAN single point, 2 runs (8 atoms): 15 s (45 k-points) and 33 s (180 k-points) on 4 vCPUs (Intel Xeon).", "Our DFT code, r²SCAN single point with band energies (8 atoms, 96 k-points, bands at 194 k-points): 19 s on 16 vCPUs (AMD EPYC).", "Our DFT code, r²SCAN single point with band energies, 2 runs (8 atoms, 96 k-points, bands at 5 k-points): 17 to 19 s each on 4 vCPUs (Intel Xeon).", "Our DFT code, r²SCAN DFPT permittivity and Born charges with their ground state (8 atoms, 36 k-points): 2.0 min on 16 vCPUs (AMD EPYC).", "Our DFT code, r²SCAN DFPT Γ-point phonons with their ground state (8 atoms, 36 k-points): 11 min on 16 vCPUs (AMD EPYC).", "pydefect, finite-size charge corrections, 2 runs: 3 to 4 s each on 4 vCPUs (AMD EPYC)."]}}